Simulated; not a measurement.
{"formula": "ZrPtAl2", "space_group": "Pnma", "property": "optical response and colour of a metal", "method": {"name": "r²SCAN", "program": "dft", "known_error": "In our tests on 21 metals, its reflectance near 633 nm missed the measured one by 4 percentage points in the median, but by 19 to 28 in copper, TiN and AuAl₂, and in an earlier test by 38 in VN."}, "notes": ["The spectrum is that of independent particles, without local fields or spin–orbit coupling. The free electrons' damping isn't calculated, but taken as 0.1 eV. The transitions between bands are smeared by 0.1 eV, and their lifetimes, which would smooth peaks and dips, are left out.", "A reflectance is a flat surface's at normal incidence, and the colour is that of its mirror reflection in daylight. They and ε are means over polarisations. The film is free-standing and has that mean ε, and the sunlight is AM1.5G. The sphere is far smaller than the wavelength, and a value for a range is a mean over photon energy.", "The lowest plasmon is taken as the first energy at which ε₁ rises through zero with an ε₂ under 2, or under 5 if that zero is sharp. The strongest peak of energy loss can lie far higher. Over 8 eV ε₁ often grazes zero, so the plasmon can be many eV wide, and another zero could have counted. Its energy hasn't been tested against measurement."], "caution": "The crystal's structure or ground state is in some doubt; see the notes after the results.", "structure": {"cell": {"a": 6.495, "b": 4.177, "c": 9.952}, "sites": [["Zr", "4c", 0.2436, 0.25, 0.1739], ["Pt", "4c", 0.433, 0.25, 0.9026], ["Al", "4c", 0.061, 0.25, 0.8363], ["Al", "4c", 0.2748, 0.25, 0.4633]], "relaxed_in": "r²SCAN", "starting_structure": "a calculated one from the Alexandria database"}, "values": {"unscreened_plasma_energy_of_free_electrons_eV": 1.71, "least_unscreened_plasma_energy_over_polarisations_eV": 1.31, "polarisation_of_plasmon_and_onset": "along b", "lowest_plasmon_eV": 17.8, "interband_onset_eV": null, "reflectance_percent": {"450 nm": 52, "550 nm": 54, "633 nm": 55, "650 nm": 55}, "permittivity_at_633_nm": {"ε1": 7.7, "ε2": 27}, "interband_ε2": {"0.5 eV": 32, "0.75 eV": 29, "1 eV": 28, "1.25 eV": 30, "1.5 eV": 29, "2 eV": 27, "3 eV": 17, "5 eV": 11}, "colour_CIELAB": {"L*": 79, "a*": 0, "b*": 2, "C*": 2}, "sunlight_absorbed_by_an_opaque_piece_percent": 45, "daylight_through_a_10_nm_film_percent": 18, "width_of_hyperbolic_range_eV": 0.0, "absorption_of_a_small_sphere_in_water_um2_per_um3": {"400 to 700 nm": 12, "700 to 1350 nm": 3.4}, "mean_interband_ε2_from_800_to_2500_nm": 29}, "ground_state": {"method": "r²SCAN", "program": "dft", "energy_above_hull_meV_per_atom": 79, "magnetic_order": "none"}, "notes_on_the_results": {"notes": ["The free electrons' plasma energy is 1.71 eV (1.8 along a, 2.0 along b and 1.3 along c). The plasmon is given for light polarised along b, where the crystal conducts best. That polarisation's ε₁ first rises through zero at 0.29 eV, but with an ε₂ of 71 that is too damped to count as a plasmon. The lowest zero that is sharp, or has little loss, is the plasmon at 17.80 eV.", "For light polarised along b, the ε₂ of the transitions between bands is already over 1 at 0.3 eV, the lowest energy that is looked at, so no onset is given. A clear window, in which it stays under 1 just above the plasmon, is looked for only where the plasmon lies under 5 eV.", "At 633 nm, depending on the polarisation, it reflects 53% along a, 58% along b and 55% along c, a contrast of 4 points by the unrounded values.", "The absorption of a small sphere of it in water has no strong, clear peak between 0.5 and 5 eV, but rises to 43 μm² per μm³ by 5 eV. The sphere's plasmon needs ε₁ near −3.5 and a small ε₂.", "From 3.56 eV to 4.80 eV, ε₁ is negative for one polarisation and positive for another, and that is the widest of several such stretches. But to count as hyperbolic it has to be larger in size than ε₂ in both, and no such range is 0.05 eV wide. Within that stretch it comes nearest at 4.04 eV, where ε is 3.7 + 9.5i along a, −4.0 + 12i along b and 0.23 + 10i along c.", "The remaining notes are on the crystal's structure and ground state.", "Another structure of this formula, one from OQMD in space group Cmcm, lies 50 meV per atom below the crystal."]}, "run_times": {"this_property": ["r²SCAN single point with independent-particle optics (16 atoms, 240 k-points, 120-point k-mesh for the optics, 193 bands, k·p interpolation between the k-points): 69 s on 16 vCPUs (Intel Xeon)."]}}